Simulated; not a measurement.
{"formula": "AuSe", "space_group": "C2/m", "property": "Mössbauer parameters", "of": {"nucleus": "197Au"}, "method": {"name": "r²SCAN", "program": "dft", "known_error": "Those of linear gold(I) were 11 to 38% too small, and those of square-planar gold(III) up to 1.9 mm/s off, most of all where the measured one is near zero."}, "notes": ["Spin–orbit coupling is left out, which can move the gradients at and beside Au. In our tests it moved some heavy elements' by next to nothing, and Bi's in Bi₂Se₃ by over half.", "The remaining notes are on the crystal's structure and ground state.", "A crystal with this formula and space group has been made, but this one began from another, predicted structure, and needn't have the same arrangement of atoms."], "structure": {"cell": {"a": 5.835, "b": 7.15, "c": 4.809, "beta": 108.69}, "sites": [["Au", "4e", 0.25, 0.25, 0], ["Se", "4i", 0.2163, 0, 0.6389]], "relaxed_in": "r²SCAN", "starting_structure": "a calculated one from the Alexandria database"}, "values": {"sites": {"Au": {"isomer_shift_mm_per_s": null, "quadrupole_splitting_mm_per_s": -3.73, "Vzz_1e21_V_per_m2": -33.8, "asymmetry": 0.49, "Vzz_axis": "towards a neighbouring Se"}}}, "ground_state": {"method": "r²SCAN", "program": "dft", "energy_above_hull_meV_per_atom": 39, "magnetic_order": "none"}, "notes_on_the_results": {"notes": ["The parameters are for atoms at rest. Velocities are for the γ ray of 77.3 keV. The splitting has the sign of eQVzz, for the ground level's tabulated quadrupole moment Q of +547 mb (Stone, IAEA, INDC(NDS)-0833, 2021).", "At Au the isomer shift comes out as +1.81 mm/s.", "By Löwdin's projections in the DFT code, Au's d orbitals hold 9.69 electrons, and dxy + dx²−y² − (dxz + dyz)/2 − dz² is +0.21, with z along the axis of Vzz. These counts move charge from anions to cations, so they compare only between sites with like neighbours, and to about 0.03 electron. A positive imbalance makes Vzz more positive, but uneven p orbitals, which aren't counted, often outweigh it.", "The isomer shift is against a source in Pt, from the density at the nucleus by a straight line that is fitted to the measured shifts of 12 sites. It misses those by nearly a fifth of their range, so the shift isn't given as a value.", "The remaining notes are on the crystal's structure and ground state.", "The crystal lies 39 meV per atom above another structure of this formula, a measured one (COD 1510294) in space group C2/m too but with its atoms arranged differently."]}, "run_times": {"this_property": ["r²SCAN single point with electric field gradients (4 atoms, 11,200 k-points): 86 s on 16 vCPUs (Intel Xeon).", "r²SCAN single point with electric field gradients on a coarser k-mesh as a check (4 atoms, 4,320 k-points): 60 s on 4 vCPUs (Intel Xeon).", "r²SCAN single point (4 atoms, 2,304 k-points): 22 s on 16 vCPUs (Intel Xeon).", "Together these used 33 vCPU-minutes."]}}